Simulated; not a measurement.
{"formula": "ZnMoN2", "space_group": "P6_3/mmc", "property": "Seebeck coefficient against doping and temperature", "of": {"carriers": "holes"}, "method": {"name": "Boltzmann equation at a constant relaxation time, on r²SCAN's bands with spin–orbit coupling", "program": "The DFT code and BoltzTraP2 26.3.1", "known_error": "In our tests on 18 doped crystals with gaps under 1 eV in r²SCAN, it missed 76 measured coefficients by 24 μV/K in the median, and nine in ten by under 100. Our checks add no k-points between the lines that a note describes, so a value can occasionally be off by several times what they show, above all where many bands cross near an edge, as in a supercell."}, "notes": ["Each mass is that of one parabolic band with as many holes and the same conductivity or Seebeck coefficient. Those are of the holes alone, and count the undoped crystal's own among them.", "The values without an axis are for grains of all orientations side by side.", "While one sign of carrier conducts, the coefficient depends on how the relaxation time changes with energy, and not on its length. The second set of values has scattering in proportion to the density of states, which in doped crystals missed measurements by more, nearly always falling short, and sometimes had the wrong sign.", "The highest power factor is sought among the dopings of 10¹⁷ to 10²¹ per cm³ that give the coefficient the carriers' own sign, and leave the Fermi level within 0.5 eV of the gap.", "Doping only moves the Fermi level in the static crystal's bands, which is crude at 10²¹ per cm³. Phonon drag and polarons are left out, and whether the crystal can be so doped or so heated isn't calculated."], "caution": "Some of these results are doubtful; see the notes after them.", "structure": {"cell": {"a": 2.905, "c": 10.694}, "sites": [["Zn", "2a", 0, 0, 0], ["Mo", "2c", "1/3", "2/3", 0.25], ["N", "4f", "1/3", "2/3", 0.6294]], "relaxed_in": "r²SCAN", "starting_structure": "a calculated one from the Open Quantum Materials Database"}, "values": {"net_doping_per_cm3": [1e+18, 1e+19, 1e+20, 1e+21], "seebeck_coefficient_microvolt_per_K": {"300 K": [465, 270, 103, 23], "600 K": [108, 343, 172, 48], "900 K": [-92, 100, 212, 71]}, "seebeck_coefficient_with_scattering_by_density_of_states_microvolt_per_K": {"300 K": [422, 229, 74, null], "600 K": [332, 309, 134, 26], "900 K": [171, 246, 174, 41]}, "seebeck_coefficient_by_axis_microvolt_per_K": {"a": {"300 K": [466, 271, 104, 25], "600 K": [150, 346, 172, 49], "900 K": [-53, 131, 214, 72]}, "c": {"300 K": [463, 268, 101, null], "600 K": [null, 336, 170, null], "900 K": [-163, null, 209, null]}}, "conductivity_over_relaxation_time_1e18_per_ohm_m_s": {"300 K": [0.035, 0.35, 3.5, 33], "600 K": [0.083, 0.36, 3.5, 33], "900 K": [0.65, 0.71, 3.5, 33]}, "conductivity_over_relaxation_time_by_axis_1e18_per_ohm_m_s": {"a": {"300 K": [0.036, 0.37, 3.7, 35], "600 K": [0.082, 0.37, 3.7, 35], "900 K": [0.63, 0.71, 3.7, 35]}, "c": {"300 K": [0.033, 0.33, 3.2, null], "600 K": [0.084, 0.33, 3.2, null], "900 K": [0.7, 0.71, 3.2, null]}}, "undoped_seebeck_coefficient_microvolt_per_K": {"300 K": -234, "600 K": -149, "900 K": -116}, "undoped_seebeck_coefficient_with_scattering_by_density_of_states_microvolt_per_K": {"300 K": 344, "600 K": 201, "900 K": 157}, "undoped_seebeck_coefficient_by_axis_microvolt_per_K": {"a": {"300 K": -159, "600 K": -101, "900 K": -77}, "c": {"300 K": -364, "600 K": -233, "900 K": -185}}, "undoped_conductivity_over_relaxation_time_1e18_per_ohm_m_s": {"300 K": 0.00028, "600 K": 0.079, "900 K": 0.66}, "undoped_conductivity_over_relaxation_time_by_axis_1e18_per_ohm_m_s": {"a": {"300 K": 0.00027, "600 K": 0.075, "900 K": 0.63}, "c": {"300 K": 0.00031, "600 K": 0.086, "900 K": 0.71}}, "undoped_carriers_of_each_sign_per_cm3": {"300 K": 3300000000000000.0, "600 K": 9.5e+17, "900 K": 8.2e+18}, "fermi_level_below_the_valence_band_top_eV": {"300 K": [-0.07, -0.01, 0.09, 0.44], "600 K": [-0.18, -0.08, 0.07, 0.43], "900 K": [-0.18, -0.14, 0.03, 0.42]}, "conductivity_mass_in_electron_masses": {"300 K": [0.8, 0.8, 0.8, 0.86], "600 K": [0.8, 0.8, 0.81, 0.86], "900 K": [0.81, 0.81, 0.82, 0.86]}, "seebeck_mass_in_electron_masses": {"300 K": [0.8, 0.8, 0.8, 0.76], "600 K": [0.8, 0.8, 0.81, 0.81], "900 K": [0.81, 0.81, 0.81, 0.82]}, "highest_power_factor_over_relaxation_time_1e10_W_per_m_K2_s": {"300 K": 3.8, "600 K": 11, "900 K": 20}, "doping_at_that_power_factor_per_cm3": {"300 K": 7e+19, "600 K": 2e+20, "900 K": 3e+20}, "seebeck_coefficient_at_that_power_factor_microvolt_per_K": {"300 K": 128, "600 K": 127, "900 K": 130}, "gap_of_these_bands_eV": 0.48}, "ground_state": {"method": "r²SCAN", "program": "dft", "energy_above_hull_meV_per_atom": 22, "magnetic_order": "none"}, "notes_on_the_results": {"notes": ["The undoped crystal's own electrons and holes change the coefficient by 10 μV/K or more up to 10¹⁹ per cm³ at 600 K and up to 10¹⁹ at 900 K, and the second set's often at heavier doping and lower temperature too. Those values, of which some even have their sign reversed, hang on the gap, and on giving electrons and holes the same relaxation time. r²SCAN usually makes a gap too narrow. HSE06 gives these bands a gap of 0.98 eV.", "The bands have a gap of 0.48 eV, against a gap of 0.48 eV without spin–orbit coupling.", "Within 0.3 eV of their top, the valence bands have maxima at Γ (one valley).", "The sums count the calculated bands' states within 1.2 eV of the band edges, with BoltzTraP2's limit on the Fermi function's argument (fd._FD_XMAX) set to 60. For the second set, our script finds the mean squared velocity at each energy in bins of 0.005 meV, on up to eight randomly shifted k-meshes.", "BoltzTraP2 interpolated the bands from 354 k-points that symmetry leaves distinct, and misses further points near the edges by about 1 meV. The crystal's lattice planes lie up to 10.7 Å apart, so each k-point near a band edge was put on a line of 16 across the zone, at right angles to those planes. As a check, the sums were repeated with lines of half as many, and with a Fourier series that is smoother from one line to the next, each time with other random shifts. That changes the given tables of Seebeck coefficients and conductivities by 5% or less, with a coefficient's size taken as at least 86 μV/K and at most 500. Any that it changes by over 5%, or doesn't give, is null, as is an axis's coefficient wherever its conductivity is. So is any mass or power factor that rests on one, or itself changes by over 10%, or whose best doping isn't settled.", "The undoped values hang on the gap, and the coefficient above all on the assumption that electrons and holes have the same relaxation time. At 300, 600 and 900 K the two sets disagree even in its sign, so the bands alone don't settle it. At 300 K they hold only for a perfect crystal, since a real one's defects can outnumber so few carriers.", "The remaining notes are on the crystal's structure and ground state.", "Another structure of this formula, one from the Materials Project in space group P6_3mc, lies 15 meV per atom below the crystal.", "In r²SCAN, a gap as narrow as this crystal's is often half the real one, or less."]}, "run_times": {"this_property": ["r²SCAN+SOC single point with band energies, 2 runs (8 atoms, 300 k-points): 7 s (bands at 63 k-points) and 9 s (bands at 112 k-points) on 16 vCPUs (AMD EPYC).", "r²SCAN+SOC single point with band energies (8 atoms, 300 k-points, bands at 3 k-points): 8 s on 4 vCPUs (AMD EPYC).", "r²SCAN+SOC single point with band energies (8 atoms, 300 k-points, bands at 222 k-points): 82 s on 4 vCPUs (Intel Xeon).", "BoltzTraP2, band interpolation and Boltzmann transport, 3 runs (8 atoms, 4 bands): from 14 s (354 irreducible k-points) to 15 s (214 irreducible k-points) on 4 vCPUs (Intel Xeon), summing to 43 s.", "BoltzTraP2, band interpolation and search for valleys (8 atoms, 4 bands, 138 irreducible k-points): 4 s on 4 vCPUs (AMD EPYC).", "Together these used 13 vCPU-minutes."]}}